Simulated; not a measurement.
{"formula": "C28H30N4O2S2", "space_group": "P-1", "property": "refractive index and optical absorption", "method": {"name": "r²SCAN+rVV10 by independent particles, moved to HSE06's gap, without excitons, local fields, phonons or spin–orbit coupling", "program": "dft", "known_error": "In our tests on three crystals of molecules or rare-gas atoms the refractive index was 6 to 9% too high, partly because their relaxed cells are denser than the measured ones."}, "notes": ["Local fields, which are strong in a molecule or a molecular ion, would lower the index most along its bonds, and can halve the birefringence, though they hardly changed a carbonate's.", "The onsets rest on HSE06's gap, which is too narrow in such crystals, and leave out excitons, which lower a real edge and so take back much of that error, or reverse it. In our two tests, that gap lay 0.3 and 0.4 eV above the measured edge of absorption.", "Coordinates of k are in the reciprocal axes of the conventional cell."], "caution": "Some of these results are doubtful; see the notes after them.", "values": {"refractive_index_at_long_wavelengths": 2.0, "electronic_permittivity": 4.09, "refractive_index_at_589_nm": 1.41, "refractive_index_at_589_nm_by_polarisation": {"at 32° from b": 0.3, "at 25° from a": 1.63, "at 27° from c": 2.29}, "birefringence_at_long_wavelengths": 0.697, "birefringence_at_589_nm": 1.984, "abbe_number": null, "onset_of_direct_absorption_at_1_per_μm_eV": 1.68, "onset_above_band_gap_eV": 0.22, "onset_of_direct_absorption_at_10_per_μm_eV": 1.69, "direct_absorption_at_589_nm_per_μm": 7.5, "efficiency_of_an_ideal_solar_cell_0.5_μm_thick_by_direct_absorption_percent": 17.6}, "structure": {"cell": {"a": 7.235, "b": 9.109, "c": 9.824, "alpha": 96.84, "beta": 109.46, "gamma": 92.32}, "sites": [["C", "2i", 0.0117, 0.363, 0.1134], ["C", "2i", 0.0498, 0.502, 0.0768], ["C", "2i", 0.0636, 0.1503, 0.2539], ["C", "2i", 0.0699, 0.3042, 0.2508], ["C", "2i", 0.1184, 0.0954, 0.3861], ["C", "2i", 0.1314, 0.401, 0.3829], ["C", "2i", 0.1526, 0.6457, 0.1335], ["C", "2i", 0.1787, 0.1923, 0.5165], ["C", "2i", 0.1844, 0.3449, 0.5144], ["C", "2i", 0.3256, 0.2679, 0.9184], ["C", "2i", 0.398, 0.1, 0.1031], ["C", "2i", 0.409, 0.734, 0.6831], ["C", "2i", 0.4555, 0.6559, 0.8196], ["C", "2i", 0.4623, 0.8988, 0.7436], ["H", "2i", 0.0184, 0.0735, 0.1535], ["H", "2i", 0.1179, 0.9765, 0.3872], ["H", "2i", 0.1393, 0.5198, 0.3814], ["H", "2i", 0.1745, 0.8258, 0.0215], ["H", "2i", 0.2025, 0.1859, 0.859], ["H", "2i", 0.2239, 0.1487, 0.6194], ["H", "2i", 0.2317, 0.4204, 0.6158], ["H", "2i", 0.2557, 0.7104, 0.6129], ["H", "2i", 0.2727, 0.3783, 0.9183], ["H", "2i", 0.3242, 0.6308, 0.8478], ["H", "2i", 0.3351, 0.9535, 0.755], ["H", "2i", 0.4359, 0.2623, 0.8641], ["H", "2i", 0.4731, 0.0369, 0.3186], ["H", "2i", 0.4755, 0.4475, 0.1916], ["H", "2i", 0.4996, 0.3039, 0.3805], ["O", "2i", 0.2937, 0.993, 0.0195], ["N", "2i", 0.1065, 0.7216, 0.0134], ["N", "2i", 0.4081, 0.2368, 0.0661], ["S", "2i", 0.3022, 0.7232, 0.2975]], "relaxed_in": "r²SCAN+rVV10", "starting_structure": "a measured one from the Crystallography Open Database"}, "ground_state": {"method": "r²SCAN+rVV10", "program": "dft", "energy_above_hull_meV_per_atom": 159, "magnetic_order": "none"}, "notes_on_the_results": {"notes": ["Every transition is moved up by 0.42 eV, which makes the least direct gap 1.68 eV, as in HSE06. The band gap in HSE06 is 1.46 eV, and without phonons nothing is absorbed between the two.", "The transition across r²SCAN+rVV10's least direct gap, at a point near k = (0.35, 0.03, −0.59), is weak: its Kane energy 2|p|²/m is 0.37 eV, as a mean over polarisations. The first transition at that point whose mean Kane energy is 1 eV or more lies 1.55 eV higher. But absorption is strong just above that gap, so the transition across the least direct gap doesn't describe the edge.", "Some polarisation reaches 1 per μm at 1.68 eV, and each has done so by 2.59 eV. But they don't all reach it at once until 3.15 eV.", "Up to 9 eV, the mean ε₂, smoothed by 0.1 eV, has 6 peaks, of which the lowest in energy and the most prominent are 6.2 at 1.7 eV, 3.2 at 3.2 eV, 2.4 at 4.1 eV and 3.4 at 5.9 eV.", "Light of 589 nm lies above the direct gap, so the index there is the real part of a complex one, which we haven't tested and which can change fast with the wavelength. The mean index rises by 0.5850 from 656 to 486 nm, for an Abbe number of 0.7, which doesn't count, since the crystal absorbs at or near those wavelengths.", "The mean indices, the absorption, its onsets and the efficiency are from n and k averaged over the three principal polarisations, whose permittivities are the eigenvalues of the complex tensor. The electronic permittivity is the mean of those eigenvalues in the static limit, and so needn't be the mean index squared. At 589 nm the three polarisations have indices of 0.31, 1.64 and 2.28, and coefficients 4πk/λ of 21, 0.49 and 0.96 per μm. The onsets that are given for single polarisations are for linear ones, which needn't be these. Where the polarisations differ much, a real film or powder can be far from their mean, depending on its grains' size and orientation. Strong transitions at lower photon energies push at least one polarisation's ε₁ near or below zero there. Local fields and those transitions' lifetimes would move and weaken that resonance, so the values at this wavelength are only rough.", "Sunlight (AM1.5G) offers 30.5 mA/cm² above the band gap of 1.46 eV, of which a film 500 nm thick on a mirror, with no reflection at its front, absorbs 16.7 by direct transitions. With only the radiative loss of a perfect absorber with that gap, a film's efficiency would be 17.6%.", "At photon energies where a polarisation has a negative ε₁ and an ε₂ under 0.05, it reflects light and hardly absorbs it, so its k counts as zero in the absorption, the onsets and the efficiency. Part of the solar current comes from photon energies at which a polarisation has a negative ε₁, and a flat face would reflect over 90% of its light. Leaving those k out would lower the efficiency from 17.6 to 14.8%.", "The remaining notes are on the crystal's structure and ground state.", "Its volume ends 5% smaller than in the measured structure from which it began. The calculation leaves out thermal and zero-point expansion.", "In our tests on crystals of molecules, so narrow a gap in r²SCAN+rVV10 was typically 25 to 40% narrower than HSE06's, which may itself be too narrow."]}, "run_times": {"this_property": ["HSE06 single point with band energies (66 atoms, 18 k-points, bands at 7 k-points): 37 s on 32 vCPUs (Intel Xeon).", "r²SCAN+rVV10 single point with independent-particle optics (66 atoms, 36 k-points, 245 bands, k·p interpolation between the k-points): 44 s on 16 vCPUs (Intel Xeon).", "r²SCAN+rVV10 single point with independent-particle optics (66 atoms, 36 k-points, 1 k-point for the optics, 78 empty bands): 52 s on 16 vCPUs (Intel Xeon).", "Together these used 45 vCPU-minutes."]}}